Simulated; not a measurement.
{"formula": "PbMnPtO6", "space_group": "P-31c", "property": "orbital make-up of the electronic states", "method": {"name": "r²SCAN, with Löwdin's projections of the states", "program": "our DFT code", "known_error": "In our tests on 61 crystals, our DFT code and VASP agreed within 0.05 eV on a centre and 1 point on a share nine times in ten, but another choice of orbitals often changes a share by 10 to 60% of itself, and typically moves a centre by 0.1 eV, or by 0.3 for an early metal's d and 0.7 for a metal's p."}, "notes": ["Our DFT code projects the states on free atoms' orbitals, made orthogonal by Löwdin's method, and our own script averages over energy, so counts and shares are approximate.", "A shell's centre is the mean energy of the middle 80% of its filled states, over all its element's atoms, and its marks are the means around their 10% and 90% points. Its count includes its share of the bonds, so a formally empty shell has one too.", "What a shell has below the lowest energy that is counted, as in the 2s bands of N, O and F, is left out, so its count can be short.", "Energies are from the valence-band top, and states are counted down to −12 eV, or −17 for Pb 6s. A shell may have gaps between its marks, so its centre is a mean and needn't be a level. Weight in a distant band can pull a mark far out, and the centre too.", "The shares of the highest filled and the lowest empty state are means over any states that are degenerate with them. Those within 0.3 eV can differ, since a flatter band nearby can outweigh that state.", "The rest of the states lies in shells that aren't named, such as most elements' outer s, or in no orbital, as between the atoms. Most metals' empty p shells aren't projected on, so their neighbours' counts and shares take in part of that weight.", "These states are calculated without spin–orbit coupling, which would split Pb 6p and Pt 5d.", "The remaining notes are on the crystal's structure and ground state.", "r²SCAN can choose the wrong magnetic order, or give one to a crystal that really has none."], "caution": "The crystal's structure or ground state is in some doubt; see the notes after the results.", "structure": {"cell": {"a": 5.069, "c": 9.259}, "sites": [["Pb", "2b", 0, 0, 0], ["Mn", "2c", "1/3", "2/3", 0.25], ["Pt", "2d", "2/3", "1/3", 0.25], ["O", "12i", 0.015, 0.3688, 0.1353]], "relaxed_in": "r²SCAN", "starting_structure": "a calculated one from the Alexandria database"}, "values": {"filled_shells": {"Pb 6s": {"electrons_per_atom": 1.1, "centre_eV": -7.59, "lower_mark_eV": -8.9, "upper_mark_eV": -2.2}, "Pb 6p": {"electrons_per_atom": 0.8, "centre_eV": -4.82, "lower_mark_eV": -6.9, "upper_mark_eV": -1.7}, "Mn 3d": {"electrons_per_atom": 4.8, "centre_eV": -3.72, "lower_mark_eV": -6.2, "upper_mark_eV": -1.2}, "Pt 5d": {"electrons_per_atom": 7.5, "centre_eV": -3.97, "lower_mark_eV": -6.7, "upper_mark_eV": -0.4}, "O 2p": {"electrons_per_atom": 4.9, "centre_eV": -3.61, "lower_mark_eV": -6.6, "upper_mark_eV": -0.9}}, "shares_within_0.3_eV_of_the_valence_band_top_percent": {"O 2p": 63, "Pt 5d": 31, "Mn 3d": 4, "the rest": 2}, "shares_within_0.3_eV_of_the_conduction_band_bottom_percent": {"O 2p": 37, "Pb 6s": 22, "Mn 3d": 18, "Pt 5d": 13, "the rest": 10}, "shares_of_the_highest_filled_state_percent": {"O 2p": 65, "Pt 5d": 31, "Mn 3d": 3, "the rest": 1}, "shares_of_the_lowest_empty_state_percent": {"O 2p": 35, "Pb 6s": 25, "Mn 3d": 19, "Pt 5d": 9, "the rest": 11}}, "ground_state": {"method": "r²SCAN", "program": "our DFT code", "energy_above_hull_meV_per_atom": 43, "magnetic_order": "antiferromagnetic"}, "notes_on_the_results": {"notes": ["The remaining notes are on the crystal's structure and ground state.", "The ground state's band edges weren't searched for again with spin–orbit coupling, so its gap with that may be too wide.", "Without a U, the gap in r²SCAN of a compound with moments on an open d shell can be several times too narrow."]}, "run_times": {"this_property": ["Our DFT code, r²SCAN single point with density of states (36 atoms, 96 k-points, 462-point k-mesh for the density of states, spin-polarised): 3.2 min on 16 vCPUs (Intel Xeon)."]}}